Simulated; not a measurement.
{"formula": "Sc6InGa2", "space_group": "Immm", "property": "plasma frequency and Fermi velocity", "method": {"name": "r²SCAN", "program": "The DFT code and BoltzTraP2 26.3.1", "known_error": "In our tests on 28 metals, its plasma frequencies missed the measured ones by 13% in the median and were mostly too high, most of all in the magnets Fe and FeSn, at 1.7 and 2.6 times the measured."}, "notes": ["BoltzTraP2 interpolated the bands from 621 irreducible k-points. The sums over the Fermi surface are at 300 K, without spin–orbit coupling. The plasma frequency is Drude's, unscreened. All electrons are taken to have one mean free path λ, which isn't calculated. Correlations that make electrons heavier are left out."], "values": {"plasma_frequency_eV": 1.21, "rms_fermi_velocity_1e5_m_per_s": 1.4, "resistivity_times_mean_free_path_1e-16_ohm_m2": 51.6, "lowest_plasma_frequency_eV": 1.1, "highest_plasma_frequency_eV": 1.28, "resistivity_times_mean_free_path_along_best_axis_1e-16_ohm_m2": 44.3, "resistivity_times_mean_free_path_along_worst_axis_1e-16_ohm_m2": 60.5}, "structure": {"cell": {"a": 8.926, "b": 8.981, "c": 9.969}, "sites": [["Sc", "8l", 0, 0.2969, 0.319], ["Sc", "8m", 0.2028, 0, 0.2424], ["Sc", "8n", 0.1858, 0.2796, 0], ["In", "2a", 0, 0, 0], ["In", "2c", 0.5, 0.5, 0], ["Ga", "4e", 0.3484, 0, 0], ["Ga", "4j", 0.5, 0, 0.3764]], "relaxed_in": "r²SCAN", "starting_structure": "a calculated one from the Alexandria database"}, "ground_state": {"method": "r²SCAN", "program": "dft", "energy_above_hull_meV_per_atom": 24, "magnetic_order": "none"}, "notes_on_the_results": {"notes": ["The plasma frequency is 1.28 eV along c, 1.25 along b and 1.10 along a, with a root mean square of 1.21. On their own k-mesh, these sums have 0.64 states per eV and atom at the Fermi level.", "The resistivity times λ is 44.3 × 10⁻¹⁶ Ω m² along b, 52.4 along c and 60.5 along a, with a harmonic mean of 51.6."]}, "run_times": {"this_property": ["r²SCAN single point with band energies, 7 runs (18 atoms, 5×5×5 k-mesh): from 14 s (bands at 95 k-points) to 52 s (bands at 621 k-points) on 16 vCPUs (AMD EPYC), summing to 4.0 min.", "BoltzTraP2, band interpolation and Boltzmann transport, 4 runs (18 atoms, 10 bands): from 3 s (38 irreducible k-points) to 6 s (621 irreducible k-points) on 4 vCPUs (AMD EPYC), summing to 15 s.", "Together these used 65 vCPU-minutes."]}}